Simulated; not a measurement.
{"formula": "HfCo6P4", "space_group": "P-6m2", "property": "magnetic ordering temperature, exchange couplings and magnons", "method": {"name": "r²SCAN linear response, with a classical Monte Carlo", "program": "The DFT code and UppASD 6.0.2"}, "notes": ["The spins are turned slightly, with all the electrons free to relax, and the energy is mapped on E = −Σ J e·e over pairs of unit vectors, so a positive J favours parallel spins.", "The Curie–Weiss temperature is much rougher than an ordering temperature, and can have the wrong sign where couplings compete.", "A coupling's neighbours are the number of such pairs that an atom of its first site has, on average.", "An element's sites are numbered as they come in the structure.", "The values leave out spin–orbit coupling.", "The remaining notes are on the crystal's structure and ground state.", "r²SCAN puts the magnetic metals Cr, Fe and Co too low in energy beside many of their compounds, so one that has been made can seem unstable, most of all where that element is among its competing phases.", "r²SCAN can give a metal moments that are too large, or that the real one lacks, and can choose the wrong order."], "caution": "Some of these results are doubtful; see the notes after them.", "values": {"curie_temperature_K": 154, "mean_field_temperature_K": 295, "curie_weiss_temperature_K": 295, "model_keeps_the_order": true, "magnon_bandwidth_meV": 428, "mean_spins_with_what_they_induce_μB": {"Co1": 0.56, "Co2": 0.76}, "chief_couplings": [{"pair": "Co1–Co1", "distance_Å": 2.58, "neighbours": 2, "J_meV": -2.7}, {"pair": "Co1–Co1", "distance_Å": 3.45, "neighbours": 2, "J_meV": -7.0}, {"pair": "Co1–Co1", "distance_Å": 5.19, "neighbours": 4, "J_meV": 5.0}, {"pair": "Co2–Co2", "distance_Å": 2.6, "neighbours": 2, "J_meV": 15.4}, {"pair": "Co2–Co2", "distance_Å": 3.45, "neighbours": 2, "J_meV": -7.1}, {"pair": "Co2–Co2", "distance_Å": 3.86, "neighbours": 2, "J_meV": 5.6}, {"pair": "Co1–Co2", "distance_Å": 2.62, "neighbours": 4, "J_meV": 15.9}]}, "structure": {"cell": {"a": 6.46, "c": 3.451}, "sites": [["Hf", "1a", 0, 0, 0], ["Co", "3j", 0.5337, 0.4663, 0], ["Co", "3k", 0.1993, 0.8007, 0.5], ["P", "1c", "1/3", "2/3", 0], ["P", "3k", 0.812, 0.188, 0.5]], "relaxed_in": "r²SCAN", "starting_structure": "a calculated one, made by putting other elements into a structure from the Materials Project or the Crystallography Open Database and relaxing it with the learned potential PET-OMat"}, "ground_state": {"method": "r²SCAN", "program": "dft", "energy_above_hull_meV_per_atom": 41, "magnetic_order": "ferromagnetic"}, "notes_on_the_results": {"notes": ["In this calculation it is a metal.", "All of one atom's couplings add up to: Co1 +54.1, Co2 +92.1 meV. The model fades them out between 12 and 24 Å, and each sum is of the faded ones, though the chief couplings are given whole.", "In the model this order is stable against every small turn, so no spiral, canting or other order lies lower.", "Moments this small change their size as they turn, which the model leaves out, so the temperatures may be wrong by a factor of two or more. Couplings that oppose this order cancel 39% of those that favour it. The Monte Carlo's figure is sensitive to errors in that share.", "The magnons are from linear spin-wave theory without anisotropy, and the stiffness D of ħω = Dq² is 159 meV Å², the geometric mean of three principal values that run from 130 to 240. That is an exchange stiffness A of 2.0 pJ/m. But the long waves depend too much on distant couplings for that to be given as a value. The higher magnons would be broadened by the electrons' spin flips. The model holds these small moments at a fixed size, so its magnons may be far off.", "The response is on a k-mesh of 896 points, with a smearing of 0.1 eV.", "A metal's distant couplings converge slowly. In our test on 142 metals of up to 16 atoms, by the force theorem, a k-mesh 1.5 times as fine, with the couplings faded out by 36 Å, changed the mean-field temperature by a median 1%. It changed those stiffnesses and magnon speeds that we would give as values by a median 3%, and one in ten by over 14%, and it reversed the order's stability against small turns in 9 of the metals."]}, "run_times": {"this_property": ["r²SCAN single point (11 atoms, 200 k-points, spin-polarised, light settings): 15 s on 4 vCPUs (AMD EPYC).", "r²SCAN single point with exchange couplings (11 atoms, 896 k-points, spin-polarised): 13 min on 8 vCPUs (AMD EPYC).", "UppASD, classical Heisenberg Monte Carlo temperature scan with the model's ground state and spin waves (6 spins and 8,304 couplings per cell, supercells of some thousands of spins): 6.2 min on 4 vCPUs (AMD EPYC).", "Together these used 2.1 vCPU-hours."]}}